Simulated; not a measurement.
{"formula": "PuI4", "space_group": "P-1", "property": "magnetic ground state among collinear orders", "method": {"name": "r²SCAN+rVV10", "program": "dft", "known_error": "On compounds of Ce, Yb and the actinides in our tests, it told rightly whether a magnet has a net moment or is an antiferromagnet in 29 of 41, and gave moments to 30 of 43 that have no magnetic order."}, "notes": ["The moments are spins alone, and a site's is that within a sphere whose radius is about 0.4 of its atom's shortest bond.", "A label such as I1 counts that element's sites, in the structure's order.", "The values with spin–orbit coupling rest on a further run, with no atom moved and the spins started along c. All the others leave it out. A small change in an actinide's spin doesn't show that the coupling matters little.", "A partly filled 5f shell has several states in r²SCAN, and a calculation can end in one that is up to 0.1 eV per atom above the lowest, with another gap and another ranking of the magnetic orders. An order of the 5f electrons can distort a crystal far more here than it really does: in our tests it strained a cubic one by 3.5%.", "The moments on plutonium are the spins alone, without the orbital moment, which opposes the spin and is usually as large or larger. The real moments on plutonium, and their order, may be quite different, or they may vanish.", "r²SCAN puts the filled 5f levels of plutonium too high and the empty ones too low, so the real gap may be much wider than r²SCAN's, as it was by 1.5 to 2 eV in our tests of three dioxides."], "caution": "Some of these results are doubtful; see the notes after them.", "values": {"magnetic_order": "antiferromagnetic", "kind_of_order_is_decided_in_this_method": true, "net_moment_μB_per_formula_unit": 0.0, "site_moments_μB": {"Pu": [4.43, -4.43], "I1": [0.08, -0.08], "I3": [0.15, -0.15], "I2": [0.1, -0.1], "I4": [0.03, -0.03]}, "with_spin_orbit": {"sizes_of_spin_moments_μB": {"Pu": 4.2, "I": 0.07}}, "without_it_on_the_same_k_points": {"sizes_of_spin_moments_μB": {"Pu": 4.43, "I": {"from": 0.03, "to": 0.15}}}, "list_of_orders": [{"order": "the ground state's order (spins opposed in half of the Pu–Pu pairs at 4.95 Å, none at 4.99 Å and none at 7.44 Å)", "energy_meV_per_magnetic_atom": -0.8}, {"order": "spins opposed in half of the Pu–Pu pairs at 4.95 Å, none at 4.99 Å and all at 7.44 Å", "energy_meV_per_magnetic_atom": -0.5}, {"order": "spins opposed in none of the Pu–Pu pairs at 4.95 Å, all at 4.99 Å and none at 7.44 Å", "energy_meV_per_magnetic_atom": -0.4}, {"order": "spins opposed in half of the Pu–Pu pairs at 4.95 Å, all at 4.99 Å and all at 7.44 Å", "energy_meV_per_magnetic_atom": -0.2}, {"order": "parallel spins", "energy_meV_per_magnetic_atom": 0}, {"order": "spins opposed in all of the Pu–Pu pairs at 4.95 Å, none at 4.99 Å and all at 7.44 Å", "energy_meV_per_magnetic_atom": 6.6}]}, "structure": {"cell": {"a": 7.377, "b": 7.439, "c": 7.882, "alpha": 80.13, "beta": 77.03, "gamma": 84.12}, "sites": [["Pu", "2i", 0.2014, 0.0447, 0.1943], ["I", "2i", 0.0938, 0.7404, 0.0252], ["I", "2i", 0.1346, 0.7765, 0.5418], ["I", "2i", 0.3797, 0.3292, 0.2954], ["I", "2i", 0.4224, 0.177, 0.8085]], "relaxed_in": "r²SCAN+rVV10", "starting_structure": "a calculated one, made by putting other elements into a structure from the Materials Project or the Crystallography Open Database and relaxing it with the learned potential PET-OMat"}, "ground_state": {"method": "r²SCAN+rVV10", "program": "dft", "energy_above_hull_meV_per_atom": 67}, "notes_on_the_results": {"notes": ["By their coarse meshes of k-points, the list's energies can be several meV off.", "The crystal's relaxation began in space group C2/m with 10 atoms in the primitive cell, and didn't keep that symmetry.", "Another structure of this formula, one built by analogy with a form of ThI₄, in space group P2_1/c, lies 21 meV per atom below the crystal.", "Spins are opposed in all of the Pu–Pu pairs at 4.82 Å and in none at 4.88 Å. The spins form (100) layers 2.9 to 4.3 Å apart, two up and two down.", "This is the lowest state found from 17 collinear starts. The list's distances and energies, per Pu, are from rougher runs with fewer k-points, on the structure to which parallel spins first relaxed. With the two compared states relaxed and with the full k-points, this state lies 5.4 meV per Pu below parallel spins. The list leaves out further states, from +0.1 up.", "Parallel spins gain 11.8 meV per Pu by a distortion that changes the crystal's symmetry, to which an opposed order led, and the comparison allows for that. Much of that gain may come from another filling of the f orbitals, and not from the atoms' moves.", "The ground state's band edges weren't searched for again with spin–orbit coupling, so its gap with that may be too wide."]}}